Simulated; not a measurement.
{"formula": "Au8Ga2Ge", "space_group": "C2/m", "property": "relaxed structure and formation energy", "method": {"name": "r²SCAN", "program": "dft", "known_error": "On alloys and other crystals with few anions or none in our tests, it missed measured formation enthalpies by 0.05 eV per atom and volumes by 1.5% on average. Its competing phases and elements may have used any of our builds. Put on one zero, their energies agreed within 0.13 meV per atom in nine of ten, but about one magnetic run in fifty ended in another state."}, "notes": ["The values with spin–orbit coupling rest on a further run, with no atom moved. All the others leave it out.", "The hull is built from a list of measured and predicted phases of these elements, in the same method. Most of those were relaxed by a learned potential and then loosely by DFT, which in a few left the potential's cell as it was.", "In our tests the cohesive energies of 22 transition metals missed by 0.4 eV per atom on average, and a compound carries its elements' errors in proportion.", "The states at the Fermi level are averaged over about 0.1 eV.", "A label such as Au1 counts that element's sites, in the structure's order.", "The formation energy is relative to fcc Au, α-Ga and diamond Ge.", "Our list of phases has no other structure of this formula, so none was compared."], "values": {"formation_energy_eV_per_atom": -0.03, "energy_above_hull_meV_per_atom": 55, "cohesive_energy_eV_per_atom": 3.39, "band_gap_eV": 0.0, "states_at_fermi_level_per_eV_per_atom": 0.28, "unenhanced_sommerfeld_coefficient_mJ_per_K2_per_mol_of_atoms": 0.67, "density_g_per_cm3": 14.91, "volume_Å3_per_atom": 18.1, "magnetic_order": "none", "formation_energy_with_spin_orbit_eV_per_atom": -0.029, "band_gap_with_spin_orbit_eV": 0.0, "states_at_fermi_level_with_spin_orbit_per_eV_per_atom": 0.29, "dimensions_of_bonding": 3, "is_polar": false, "nearest_neighbours_Å": {"Au–Ga": 2.56, "Au–Ge": 2.63, "Au–Au": 2.83}, "neighbours": {"Au1": "11 Au at 2.83 to 3.30 Å", "Au2": "3 Ga (2 at 2.62 and 1 at 2.78 Å), 1 Ge at 2.63 Å and 7 Au (3 at 2.87 to 2.88 and 4 at 3.30 to 3.34 Å)", "Au3": "2 Ga at 2.65 Å and 7 Au (2 at 2.84, 2 at 2.87 and 3 at 2.92 Å)", "Au4": "1 Ga at 2.56 Å, 2 Ge at 2.67 Å and 8 Au (4 at 2.83 to 2.92 and 4 at 3.30 to 3.34 Å)", "Ga": "6 Au at 2.56 to 2.78 Å and 2 Ge at 3.24 Å", "Ge": "6 Au (2 at 2.63 and 4 at 2.67 Å) and 4 Ga at 3.24 Å"}, "shortest_distances_of_other_pairs_Å": {"Ga–Ga": 3.3, "Ge–Ge": 3.3}, "lowest_mixture_of_other_formulas": [{"formula": "Au3Ga2", "space_group": "Pnma", "share_of_atoms": 0.455, "formation_energy_eV_per_atom": -0.187, "structure_is_from": "Alexandria"}, {"formula": "Au", "share_of_atoms": 0.455}, {"formula": "Ge", "share_of_atoms": 0.091}], "energy_above_that_mixture_meV_per_atom": 55}, "structure": {"cell": {"a": 15.561, "b": 3.304, "c": 7.757, "beta": 92.93}, "sites": [["Au", "4i", 0.0961, 0, 0.5295], ["Au", "4i", 0.1566, 0, 0.8868], ["Au", "4i", 0.2576, 0, 0.353], ["Au", "4i", 0.4831, 0, 0.7292], ["Ga", "4i", 0.3332, 0, 0.8511], ["Ge", "2a", 0, 0, 0]], "relaxed_in": "r²SCAN", "before_relaxation": {"source": "a calculated one from the Alexandria database", "space_group": "C2/m", "cell": {"a": 15.696, "b": 3.169, "c": 8.219, "beta": 93}, "sites": [["Au", "4i", 0.0954, 0, 0.5299], ["Au", "4i", 0.1554, 0, 0.8783], ["Au", "4i", 0.2543, 0, 0.3533], ["Au", "4i", 0.4829, 0, 0.7309], ["Ga", "4i", 0.3346, 0, 0.8608], ["Ge", "2a", 0, 0, 0]]}}, "notes_on_the_results": {"notes": ["DFT reaches this structure both by itself and after a learned potential has taken the relaxation's first steps. No distortion of lower symmetry was looked for, except any that an order of spins or orbitals brings, so the crystal may be unstable against one.", "No lower state came from starting with parallel spins."]}, "run_times": {"relaxation_and_ground_state": ["The learned potential PET-MAD, first guess at the structure, which DFT may not use (11 atoms): 15 s on 4 vCPUs (AMD EPYC).", "r²SCAN single point, 3 runs (11 atoms): from 21 s (40 k-points, spin-polarised) to 24 s (192 k-points, light settings) on 4 vCPUs (Intel Xeon), summing to 67 s.", "r²SCAN single point, 3 runs (11 atoms): from 15 s (192 k-points, spin-polarised, light settings) to 27 s (540 k-points) on 16 vCPUs (Intel Xeon), summing to 61 s.", "r²SCAN relaxation, 4 runs (11 atoms): from 17 s (80 k-points, 7 steps) to 70 s (192 k-points, 8 steps) on 16 vCPUs (Intel Xeon), summing to 2.8 min.", "r²SCAN single point with band energies (11 atoms, 240 k-points, bands at 311 k-points): 25 s on 16 vCPUs (Intel Xeon).", "r²SCAN single point with density of states (11 atoms, 108 k-points, 864-point k-mesh for the density of states): 10 s on 16 vCPUs (Intel Xeon).", "r²SCAN+SOC single point with density of states (11 atoms, 108 k-points, 864-point k-mesh for the density of states): 2.0 min on 16 vCPUs (Intel Xeon).", "Together these used 1.8 vCPU-hours."]}}